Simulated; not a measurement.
{"formula": "WMoO4", "space_group": "Cmmm", "property": "infrared spectrum", "method": {"name": "PBEsol+U (U = 4.38 eV on Mo and 6.2 eV on W), from the harmonic vibrations at Γ and the Born charges", "program": "dft", "known_error": "In our tests of r²SCAN on 200 measured infrared and Raman lines of 41 crystals, half of the frequencies were within 1.6% and nine in ten within 7%, soft ones worst, but no intensity was compared with a measurement; none of those tests was in PBEsol+U."}, "notes": ["By symmetry, the optical modes are 2Ag + 2B1g + B2g + B3g, seen in Raman spectra alone; and 3B1u + 3B2u + 3B3u, seen in infrared spectra alone.", "The lines are at their harmonic, transverse frequencies. Stability away from Γ wasn't calculated. Only some are described one by one, mostly the strongest. Intensities are areas, averaged over directions and for a mole of the formula as it's written. A relative one has the largest as 100, and is null where symmetry forbids the line. Brackets give the direction of the field that is absorbed. Only the main shares of the kinetic energy are given. A line with no motion named may still stretch bonds.", "The values leave out spin–orbit coupling.", "The remaining notes are on the crystal's structure and ground state.", "The gap in r²SCAN+U may be too narrow, but a U on Mo or W can also open a gap in a crystal that is really a metal.", "The magnetic orders were compared without spin–orbit coupling, which is strong on W, and can change which is lowest.", "r²SCAN+U can choose the wrong magnetic order, or give one to a crystal that really has none."], "caution": "Some of these results are doubtful; see the notes after them.", "structure": {"cell": {"a": 6.56, "b": 6.687, "c": 3.222}, "sites": [["W", "2a", 0, 0, 0], ["Mo", "2c", 0.5, 0, 0.5], ["O", "4g", 0.2915, 0, 0], ["O", "4j", 0, 0.1844, 0.5]], "relaxed_in": "r²SCAN+U (U = 3 eV on W and 2.7 eV on Mo)", "starting_structure": "a calculated one from the Alexandria database"}, "values": {"infrared_active_lines": 9, "strongest_line_cm-1": 549, "its_intensity_km_per_mol": 2609, "total_intensity_km_per_mol": 7416, "highest_polar_longitudinal_frequency_cm-1": 725, "lines": [{"frequency_cm-1": 105, "symmetry": "B1u (∥ c)", "relative_intensity": 11, "raman_active": false, "kinetic_energy": "W 42%, Mo 41%, O 17%"}, {"frequency_cm-1": 301, "symmetry": "B3u (∥ a)", "relative_intensity": 38, "raman_active": false, "kinetic_energy": "O 78%, W 22%"}, {"frequency_cm-1": 341, "symmetry": "B2u (∥ b)", "relative_intensity": 6, "raman_active": false, "kinetic_energy": "O 81%, Mo 19%"}, {"frequency_cm-1": 403, "symmetry": "B1u (∥ c)", "relative_intensity": 60, "raman_active": false, "kinetic_energy": "O 68%, Mo 32%"}, {"frequency_cm-1": 522, "symmetry": "B1u (∥ c)", "relative_intensity": 22, "raman_active": false, "kinetic_energy": "O 96%", "motion": "stretches W–O"}, {"frequency_cm-1": 549, "symmetry": "B3u (∥ a)", "relative_intensity": 100, "raman_active": false, "kinetic_energy": "O 96%", "motion": "stretches W–O"}, {"frequency_cm-1": 564, "symmetry": "B2u (∥ b)", "relative_intensity": 46, "raman_active": false, "kinetic_energy": "O 91%", "motion": "stretches W–O"}, {"frequency_cm-1": 729, "symmetry": "Ag", "relative_intensity": null, "raman_active": true, "kinetic_energy": "O 100%", "motion": "stretches W–O"}], "all_absorbing_lines_cm-1": [105, 253, 281, 301, 341, 403, 522, 549, 564], "their_relative_intensities": [11, 0, 1, 38, 6, 60, 22, 100, 46]}, "ground_state": {"method": "r²SCAN+U", "program": "dft", "energy_above_hull_meV_per_atom": 0, "magnetic_order": "ferromagnetic"}, "notes_on_the_results": {"notes": ["Perturbation theory here doesn't take r²SCAN+U with spin, so the crystal was relaxed again in PBEsol+U, with a U of 4.38 eV on Mo and 6.2 eV on W. These results are for that crystal, and the structure that is given is the one from which it began. The new cell is 0.5% smaller, and its gap on the k-mesh is 0.45 eV.", "The Born charges, as means over directions and each element's atoms, are 6.81 for W, 3.46 for Mo and −2.57 for O.", "The remaining notes are on the crystal's structure and ground state.", "A U works against bonds between atoms of Mo or W, and favours moments in their place: in our tests with r²SCAN, it removed the pairs of MoO₂'s measured structure, and took the real La₂Mo₂O₇ from 9 to 67 meV per atom above the hull. Here such atoms have moments and lie near enough to bond, so those moments, the structure and any gap may be false, and the crystal may seem more stable than it is."]}, "run_times": {"this_property": ["PBEsol+U single point, 9 runs (6 atoms, spin-polarised): from 2 s (64 k-points, light settings) to 20 s (512 k-points) on 4 vCPUs, summing to 58 s.", "PBEsol+U search for the lowest filling of the orbitals, 2 runs (6 atoms, 45 k-points, spin-polarised, light settings): 4 to 21 s each on 4 vCPUs (AMD EPYC).", "PBEsol+U relaxation (6 atoms, 252 k-points, spin-polarised, 5 steps): 37 s on 4 vCPUs (AMD EPYC).", "PBEsol+U single point with band energies, 2 runs (6 atoms, 512 k-points, spin-polarised): 16 s (bands at 274 k-points) and 17 s (bands at 15 k-points) on 4 vCPUs (AMD EPYC).", "PBEsol+U DFPT Γ-point phonons, permittivity and Born charges with their ground state (6 atoms, 512 k-points, 1,440-point k-mesh for the field's response in a reduced basis, spin-polarised): 2.4 min on 16 vCPUs (AMD EPYC).", "Together these used 49 vCPU-minutes."]}}